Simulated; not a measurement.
{"formula": "LaPt2P2", "space_group": "P4/nmm", "property": "optical response and colour of a metal", "method": {"name": "r²SCAN", "program": "dft", "known_error": "In our tests on 21 metals, its reflectance near 633 nm missed the measured one by 4 percentage points in the median, but by 19 to 28 in copper, TiN and AuAl₂, and in an earlier test by 38 in VN."}, "notes": ["The spectrum is that of independent particles, without local fields or spin–orbit coupling. The free electrons' damping isn't calculated, but taken as 0.1 eV. The transitions between bands are smeared by 0.1 eV, and their lifetimes, which would smooth peaks and dips, are left out.", "A reflectance is a flat surface's at normal incidence, and the colour is that of its mirror reflection in daylight. They and ε are means over polarisations. The film is free-standing and has that mean ε, and the sunlight is AM1.5G. The sphere is far smaller than the wavelength, and a value for a range is a mean over photon energy.", "r²SCAN misplaces the f levels of La, so the transitions from or to them are unreliable.", "The lowest plasmon is taken as the first energy at which ε₁ rises through zero with an ε₂ under 2, or under 5 if that zero is sharp. The strongest peak of energy loss can lie far higher. Over 8 eV ε₁ often grazes zero, so the plasmon can be many eV wide, and another zero could have counted. Its energy hasn't been tested against measurement."], "caution": "The crystal's structure or ground state is in some doubt; see the notes after the results.", "structure": {"origin_choice": 2, "cell": {"a": 4.361, "c": 9.485}, "sites": [["La", "2c", 0.25, 0.25, 0.2527], ["Pt", "2a", 0.75, 0.25, 0], ["Pt", "2c", 0.25, 0.25, 0.6115], ["P", "2b", 0.75, 0.25, 0.5], ["P", "2c", 0.25, 0.25, 0.8684]], "relaxed_in": "r²SCAN", "starting_structure": "a calculated one from the Alexandria database"}, "values": {"unscreened_plasma_energy_of_free_electrons_eV": 3.85, "least_unscreened_plasma_energy_over_polarisations_eV": 2.84, "polarisation_of_plasmon_and_onset": "across c", "lowest_plasmon_eV": 16.9, "interband_onset_eV": null, "reflectance_percent": {"450 nm": 42, "550 nm": 41, "633 nm": 46, "650 nm": 46}, "permittivity_at_633_nm": {"ε1": 3.7, "ε2": 15}, "interband_ε2": {"0.5 eV": 36, "0.75 eV": 32, "1 eV": 28, "1.25 eV": 20, "1.5 eV": 15, "2 eV": 15, "3 eV": 13, "5 eV": 9.0}, "colour_CIELAB": {"L*": 71, "a*": 2, "b*": 0, "C*": 2}, "sunlight_absorbed_by_an_opaque_piece_percent": 50, "daylight_through_a_10_nm_film_percent": 32, "width_of_hyperbolic_range_eV": 0.0, "absorption_of_a_small_sphere_in_water_um2_per_um3": {"400 to 700 nm": 14, "700 to 1350 nm": 7.4}, "mean_interband_ε2_from_800_to_2500_nm": 26}, "ground_state": {"method": "r²SCAN", "program": "dft", "energy_above_hull_meV_per_atom": 95, "magnetic_order": "none"}, "notes_on_the_results": {"notes": ["The free electrons' plasma energy is 3.85 eV (4.3 across c and 2.8 along c). The plasmon is given for light polarised across c, where the crystal conducts best. That polarisation's ε₁ first rises through zero at 1.50 eV, but with an ε₂ of 12 that is too damped to count as a plasmon. The lowest zero that is sharp, or has little loss, is the plasmon at 16.90 eV.", "For light polarised across c, the ε₂ of the transitions between bands is already over 1 at 0.3 eV, the lowest energy that is looked at, so no onset is given. A clear window, in which it stays under 1 just above the plasmon, is looked for only where the plasmon lies under 5 eV.", "At 633 nm, depending on the polarisation, it reflects 44% across c and 48% along c, a contrast of 4 points.", "The absorption of a small sphere of it in water has no strong, clear peak between 0.5 and 5 eV, but rises to 48 μm² per μm³ by 5 eV. The sphere's plasmon needs ε₁ near −3.5 and a small ε₂.", "From 0.54 eV to 1.40 eV, ε₁ is negative for one polarisation and positive for another, and that is the widest of several such stretches. But to count as hyperbolic it has to be larger in size than ε₂ in both, and no such range is 0.05 eV wide. Within that stretch it comes nearest at 0.73 eV, where ε is −20 + 41i across c and 13 + 27i along c.", "The remaining notes are on the crystal's structure and ground state.", "Another structure of this formula, one built by analogy with a form of PrPt₂P₂, in space group I4/mmm, lies 11 meV per atom below the crystal."]}, "run_times": {"this_property": ["r²SCAN single point with independent-particle optics (10 atoms, 384 k-points, 192-point k-mesh for the optics, 156 bands, k·p interpolation between the k-points): 95 s on 4 vCPUs (Intel Xeon)."]}}